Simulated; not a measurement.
{"formula": "Ag2MgCoF6", "space_group": "P2_1/c", "property": "magnetic ordering temperature, exchange couplings and magnons", "method": {"name": "r²SCAN+U (U = 2.3 eV on Co) fit to collinear orders' energies, with a classical Monte Carlo", "program": "The DFT code and UppASD 6.0.2", "known_error": "On oxides and fluorides with a U it was mostly too low, and came within a quarter of the measured ordering temperature for 7 of 9 in our first test but only 1 of 11 in a second, where it gave 0.1 to 2 times the measured one, and it was far too high for a ferromagnetic iodide."}, "notes": ["These values belong to the calculated collinear order, which may well not be the real one, and another order would have others.", "The couplings are from the energies of collinear orders, with the relaxed crystal held. 17 runs were made, in cells of up to 40 atoms. The k-meshes have 16 to 36 points.", "The model leaves out anisotropy, which can hold a collinear order against a small gain.", "The Curie–Weiss temperature is much rougher than an ordering temperature, and can have the wrong sign where couplings compete.", "A coupling's neighbours are the number of such pairs that an atom of its first site has, on average.", "With the same couplings, quantum spins S would have mean-field and Curie–Weiss temperatures (S + 1)/S times as large as these classical ones.", "With a U the couplings and magnons may still be too strong. Classical spins order too low, which can hide that in the temperature.", "The remaining notes are on the crystal's structure and ground state.", "In our tests on five chlorides and bromides, the gap in r²SCAN with a U was up to 1.5 eV too narrow. We have tested no fluoride, whose gap may be several eV too narrow.", "r²SCAN+U can choose the wrong magnetic order, or give one to a crystal that really has none."], "caution": "Some of these results are doubtful; see the notes after them.", "structure": {"cell": {"a": 5.594, "b": 5.583, "c": 9.615, "beta": 125.43}, "sites": [["Ag", "4e", 0.2439, 0.0238, 0.7504], ["Mg", "2a", 0, 0, 0], ["Co", "2d", 0.5, 0, 0.5], ["F", "4e", 0.1757, 0.2273, 0.4563], ["F", "4e", 0.2296, 0.7223, 0.4594], ["F", "4e", 0.3263, 0.0149, 0.246]], "relaxed_in": "r²SCAN+U (U = 2.3 eV on Co)", "starting_structure": "a calculated one from the Alexandria database"}, "values": {"neel_temperature_K": null, "mean_field_temperature_K": null, "curie_weiss_temperature_K": -1.6, "model_keeps_the_order": false, "magnon_bandwidth_meV": null, "mean_spins_with_what_they_induce_μB": {"Co": 3.0}, "chief_couplings": [{"pair": "Co–Co", "distance_Å": 5.57, "neighbours": 2, "spins": "parallel", "J_meV": -0.06}, {"pair": "Co–Co", "distance_Å": 5.57, "neighbours": 2, "spins": "parallel", "J_meV": -0.04}, {"pair": "Co–Co", "distance_Å": 5.57, "neighbours": 4, "spins": "opposed", "J_meV": -0.03}, {"pair": "Co–Co", "distance_Å": 5.57, "neighbours": 4, "spins": "opposed", "J_meV": -0.02}, {"pair": "Co–Co", "distance_Å": 7.9, "neighbours": 2, "spins": "parallel", "J_meV": 0.0}]}, "ground_state": {"method": "r²SCAN+U", "program": "dft", "energy_above_hull_meV_per_atom": 2, "magnetic_order": "antiferromagnetic", "kind_of_order_is_decided_in_this_method": false}, "notes_on_the_results": {"notes": ["They are fitted to E = −Σ J e·e over pairs of unit vectors, so a positive J favours parallel spins. There are 6 couplings, out to 7.9 Å, which take in those of longer bonds. Of the couplings, 1 is too small to tell from none, and taken as none. The fit has no separate term for one bond within that reach, at 7.90 Å, so its coupling is either missing or taken in by others. The fit misses the energies by 0.00 meV per spin, where those energies span 0.31 meV per spin. One of the orders lies 0.10 meV per spin below the calculated order.", "All of one atom's couplings add up to: Co +0.01 meV. In such a sum each counts as positive where it favours this order. In the model, parallel spins lie 0.21 meV per spin above this order, with the structure held.", "Cooled in UppASD, the model ends in a spiral or canted state, 0.10 meV per spin below this order. That gain is 96.3% of the cooled state's energy. In that state the Co–Co pairs at 5.57 Å that are parallel in this order have a mean cosine of −1.00, and the Co–Co pairs at 5.57 Å that are opposed in this order have a mean cosine of 0.00.", "In a classical Monte Carlo (UppASD) the cooled state orders at 0.32 K, against 0.77 K in mean field. Since that state isn't the collinear order that was calculated, neither of its temperatures is given as a value. In one direction its order has next to no stiffness, since its layers or chains are hardly coupled or since couplings cancel, and a lone layer or chain of such spins never quite orders. So the Monte Carlo's figure is only an estimate: the temperature at which the order spreads across the finite sample that was simulated, or across one of its layers. Whether and where the real crystal orders would depend on its anisotropy and on quantum fluctuations, which are left out.", "The remaining notes are on the crystal's structure and ground state.", "The magnetic order is undecided, since the lowest states are too close to rank with confidence.", "The gap depends on the order: in r²SCAN+U and on the same k-points, another state, with a net moment of 3.0 μB per formula unit, has a gap that is 0.07 eV narrower."]}, "run_times": {"this_property": ["r²SCAN+U single point, 16 runs (spin-polarised): from 10 s (20 atoms, 36 k-points) to 28 s (40 atoms, 18 k-points) on 16 vCPUs (AMD EPYC), summing to 5.0 min.", "r²SCAN+U single point (20 atoms, 36 k-points, spin-polarised): 18 s on 4 vCPUs (AMD EPYC).", "UppASD, classical Heisenberg Monte Carlo temperature scan with the model's ground state (2 spins and 14 couplings per cell, supercells of some thousands of spins): 70 s on 16 vCPUs (Intel Xeon).", "Together these used 1.7 vCPU-hours."]}}